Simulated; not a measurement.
{"formula": "MgCu2", "space_group": "Fd-3m", "property": "the elastic constants, and the bulk, shear and Young's moduli", "method": {"name": "small strains, starting from the crystal as relaxed in rVV10", "program": "VASP 6.6.1", "run_in": "rVV10", "as_run": ["The strained cells have a Gaussian smearing of 0.1 eV, on a k-mesh whose supercell is about 100 Å across.", "VASP strained the relaxed crystal, in rVV10."], "in_general": "The cell is strained slightly along each independent direction, its atoms are relaxed, and the elastic constants are read from the stresses, in the ground state's own method and magnetic order. The moduli are Hill's means for a dense polycrystal at 0 K. They say how a perfect crystal gives at first, and nothing of when it yields or breaks. Our DFT code, VASP or ABINIT gives the forces and stresses, and our own scripts fit the constants to them. Outside our DFT code they also relax the atoms, and they correct VASP's stress for its cutoff."}, "notes": ["VASP strained the relaxed crystal, in rVV10."], "structure": {"origin_choice": 2, "cell": {"a": 7.073}, "sites": [["Mg", "8a", 0.125, 0.125, 0.125], ["Cu", "16d", 0.5, 0.5, 0.5]], "relaxed_in": "rVV10", "starting_structure": "a measured one from the Crystallography Open Database"}, "values": {"bulk_modulus_in_GPa": 91, "shear_modulus_in_GPa": 36, "Young's_modulus_in_GPa": 95}, "notes_on_the_results": {"notes": ["Elastic constants in GPa (atoms relaxed under strains of about 2%): C₁₁ = 126, C₁₂ = 72.8, C₄₄ = 43.1.", "A polycrystal, by Hill's mean: bulk modulus 90.7 GPa, shear modulus 35.6 GPa, Young's modulus 94.5 GPa, Poisson's ratio 0.33.", "The strained cells have a Gaussian smearing of 0.1 eV, on a k-mesh whose supercell is about 100 Å across. A Gaussian smearing of 0.1 eV, as here, can hide a softness that comes from flat bands at the Fermi level, and this calculation tests neither that width nor its k-mesh."]}, "run_times": {"this_calculation": ["The learned potential PET-OMat, finite-difference Hessian to precondition DFT's relaxation, 2 runs (6 atoms): 8 s each on 4 vCPUs (AMD EPYC).", "VASP, rVV10 relaxation in a fixed cell for the elastic constants, 2 runs (6 atoms, 20×20×20 k-mesh, 2 steps): 18 to 26 min each on 16 vCPUs.", "Together these used 12 vCPU-hours."]}}